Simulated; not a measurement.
{"formula": "BiAsTeSe2", "space_group": "R3m", "property": "second-order optical susceptibility", "method": {"name": "r²SCAN perturbation theory to third order, for the electrons at low frequency with the ions held, on the structure from r²SCAN+rVV10", "program": "The DFT code, with our own scripts for the figures over directions", "known_error": "The error of these figures isn't known, since our tests against measurement counted no such run."}, "notes": ["The response has local fields but no excitons, and keeps r²SCAN's own gap, which is about 0.5 eV on its k-mesh, though a mesh can miss the band edges.", "If spin–orbit coupling, which this response leaves out, makes the real gap narrower than r²SCAN's is without it, the electrons' response is probably larger, and if it closes or inverts the gap these values don't hold.", "Where a cation has a lone pair, as Pb, Bi and Sn can, r²SCAN can greatly overstate the polar distortion, as it did in PbTiO₃ and Sn₂P₂S₆.", "The remaining notes are on the crystal's structure and ground state.", "The ground state's two gaps alone don't show whether spin–orbit coupling has inverted the bands.", "Without spin–orbit coupling, the gap in r²SCAN+rVV10 of a compound of Pb, Bi or Po can be far wider than the real one, as it is in PbTe and Bi₂Te₃.", "With spin–orbit coupling a gap in r²SCAN+rVV10 is usually too narrow, unless the bands are inverted, so it needn't be nearer the real one than the gap without."], "caution": "Some of these results are doubtful; see the notes after them.", "values": {"powder_d_pm_per_V": null, "largest_d_with_pump_and_harmonic_polarised_alike_pm_per_V": null}, "structure": {"cell": {"a": 4.049, "c": 29.335}, "sites": [["Bi", "3a", 0, 0, 0], ["As", "3a", 0, 0, 0.21], ["Te", "3a", 0, 0, 0.8235], ["Se", "3a", 0, 0, 0.3888], ["Se", "3a", 0, 0, 0.601]], "relaxed_in": "r²SCAN+rVV10", "starting_structure": "a calculated one, made by putting other elements into a structure from the Materials Project or the Crystallography Open Database and relaxing it with the learned potential PET-OMat"}, "ground_state": {"method": "r²SCAN+rVV10", "program": "dft", "energy_above_hull_meV_per_atom": 10, "magnetic_order": "none"}, "notes_on_the_results": {"notes": ["This run failed a check, so its figures are only in these notes, as calculated, and aren't given as values. In r²SCAN+rVV10 the least direct gap is only 0.47 eV, under our limit of 0.7 eV, below which a response of third order depends strongly on the gap, and may not be converged.", "d = χ⁽²⁾/2 in pm/V, with x along a and z along c: d₂₂ = +475, d₃₃ = −368, d₃₁ = +185, and symmetry gives the rest.", "Kurtz and Perry's root mean square over orientations, as for a powder, is 385 pm/V. With the pump and its harmonic polarised alike, d reaches 556 pm/V, at θ = 75° from z and φ = −30° from x.", "The electrons' refractive index at low frequency is 5.195 for light polarised across c and 3.973 along it. Miller's ratio, the powder's d over the cube of the mean susceptibility of 22.3, is 0.035 pm/V. The run bounds its own numerical error at 0.24 pm/V in an entry of d."]}, "run_times": {"this_property": ["r²SCAN DFPT Raman tensors and χ⁽²⁾ with their ground state (5 atoms, 6×6×6 k-mesh, 13×13×13 k-mesh for the density and further k-points of its own for the field's response): 15 min on 16 vCPUs (Intel Xeon)."]}}